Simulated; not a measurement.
{"formula": "Ba12SrAu6", "space_group": "Im-3", "property": "Bader charges", "method": {"name": "r²SCAN, with Bader's analysis of the density", "program": "our DFT code", "known_error": "In our tests on over 100 crystals, our DFT code's and VASP's mean charges of an element differed by 0.01 e in the median, and by about 0.3 e at most, in perchlorates, where our DFT code's match a calculation with all the electrons."}, "notes": ["A Bader charge is not an oxidation state: in a salt it's usually smaller, and in an alloy it also counts how the atoms share the space.", "Our own script averages the atoms' charges, and gives any maximum of the density on a bond between two like atoms of a non-metal or metalloid to those atoms.", "The values leave out spin–orbit coupling.", "The remaining notes are on the crystal's structure and ground state.", "r²SCAN can give a metal moments that are too large, or that the real one lacks, and can choose the wrong order."], "caution": "Some of these results are doubtful; see the notes after them.", "values": {"mean_charges_e": null}, "structure": {"cell": {"a": 12.12}, "sites": [["Ba", "24g", 0, 0.1775, 0.3225], ["Sr", "2a", 0, 0, 0], ["Au", "12e", 0.1222, 0, 0.5]], "relaxed_in": "r²SCAN", "starting_structure": "a calculated one from the Alexandria database"}, "ground_state": {"method": "r²SCAN", "program": "our DFT code", "energy_above_hull_meV_per_atom": 32, "magnetic_order": "ferromagnetic", "kind_of_order_is_decided_in_this_method": false}, "notes_on_the_results": {"notes": ["A run for this analysis departs from the ground state's: a moment differs by 0.71 μB. So one of the two isn't converged, or they are in different states. For that reason its figures, which follow, don't count as the crystal's values.", "Bader charges, in e, as each element's mean: Ba +0.87, Sr −1.42 and Au −1.51.", "The atoms' regions have mean volumes, in Å³, of: Ba 43.3, Sr 100.8 and Au 45.0."]}, "run_times": {"this_property": ["Our DFT code, r²SCAN single point with Bader charges, 2 runs (19 atoms, 5×5×5 k-mesh, spin-polarised): 2.4 min each on 16 vCPUs (Intel Xeon)."]}}